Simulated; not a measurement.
{"formula": "Ca5As3F", "space_group": "I4/mcm", "property": "refractive index and optical absorption", "method": {"name": "r²SCAN by independent particles, moved to HSE06's gap, without excitons, local fields, phonons or spin–orbit coupling", "program": "dft", "known_error": "In our tests on 54 crystals with direct gaps over 1.2 eV, it missed the refractive index measured below the gap by 3% on average, while Abbe numbers were about a quarter too high, and absorption near the edge was often only half the measured."}, "notes": ["The onsets share the error of HSE06's gap. In our tests on 150 semiconductors to which it gave 1 to 4 eV, HSE06 missed the measured gap by 0.3 eV on average, and was up to about 1 eV too narrow in ionic ones.", "The remaining notes are on the crystal's structure and ground state.", "The gap in r²SCAN is typically 20 to 30% too narrow, by our tests."], "caution": "Some of these results are doubtful; see the notes after them.", "values": {"refractive_index_at_long_wavelengths": 2.86, "electronic_permittivity": 8.15, "refractive_index_at_589_nm": 3.53, "refractive_index_at_589_nm_by_polarisation": {"across c": 3.53, "along c": 3.52}, "birefringence_at_long_wavelengths": 0.107, "birefringence_at_589_nm": 0.007, "abbe_number": null, "onset_of_direct_absorption_at_1_per_μm_eV": 1.66, "onset_above_band_gap_eV": 0.16, "onset_of_direct_absorption_at_10_per_μm_eV": 2.21, "direct_absorption_at_589_nm_per_μm": 6.5, "efficiency_of_an_ideal_solar_cell_0.5_μm_thick_by_direct_absorption_percent": 27.6}, "structure": {"cell": {"a": 8.008, "c": 13.416}, "sites": [["Ca", "4c", 0, 0, 0], ["Ca", "16l", 0.1514, 0.6514, 0.137], ["As", "4a", 0, 0, 0.25], ["As", "8h", 0.3437, 0.8437, 0], ["F", "4b", 0, 0.5, 0.25]], "relaxed_in": "r²SCAN", "starting_structure": "a guess, made by putting other elements into another crystal's structure, and relaxing or resizing it with learned potentials"}, "ground_state": {"method": "r²SCAN", "program": "dft", "energy_above_hull_meV_per_atom": 0, "magnetic_order": "none"}, "notes_on_the_results": {"notes": ["Every transition is moved up by 0.08 eV, which makes the least direct gap 1.51 eV, as in HSE06. That is also its band gap.", "The transition across r²SCAN's least direct gap, at Γ, is allowed: its Kane energy 2|p|²/m is 1.27 eV, as a mean over polarisations (1.9 across c and 0.00 along c). That is summed over the 2 transitions within about 0.03 eV of the lowest.", "Some polarisation reaches 1 per μm at 1.65 eV, and at 2.03 eV all of them do, a spread of 0.38 eV. By axis, it is first reached at 1.65 eV across c and 2.03 eV along c.", "Up to 9 eV, the mean ε₂, smoothed, has a peak of 14 at 3.5 eV.", "Light of 589 nm lies above the direct gap, so the index there is the real part of a complex one, which we haven't tested and which can change fast with the wavelength. The mean index rises by 0.3141 from 656 to 486 nm, for an Abbe number of 8.1, which doesn't count, since the crystal absorbs at or near those wavelengths.", "Sunlight (AM1.5G) offers 28.8 mA/cm² above the band gap of 1.51 eV, of which a film 500 nm thick on a mirror, with no reflection at its front, absorbs 24.9. With only the radiative loss of a perfect absorber with that gap, a film's efficiency would be 27.6%.", "Spin–orbit coupling, which is left out, narrows the band gap by 0.07 eV, and may move the onsets by as much."]}, "run_times": {"this_property": ["HSE06 single point with band energies (18 atoms, 32 k-points, bands at 2 k-points): 42 s on 16 vCPUs (AMD EPYC).", "r²SCAN single point with independent-particle optics, 2 runs (18 atoms, 75 k-points): 28 s (1 k-point for the optics, 77 empty bands) and 7.6 min (130 empty bands) on 4 vCPUs (AMD EPYC).", "Together these used 43 vCPU-minutes."]}}